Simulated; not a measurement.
{"fragment": "SiCl4", "formula": "SiCl4", "face": "Mo(111)", "about": "Part of a network of reactions for the thermal atomic layer deposition of Mo on itself. The slab was cut from the crystal at rev-vdW-DF2's lattice (a = 3.149 Å), and is 9.7 Å thick, with its lowest 50% of atoms held. In rev-vdW-DF2 its surface energy is 8% above that of the lowest face that was tried, (110). In rev-vdW-DF2's tests of this slab with Cl, CO and an adatom, a finer k-mesh than the energies' moved an energy of adsorption by up to 0.03 eV (1.5%), a wider cell (where the site was the same) by 0.010 eV (0.6%), and more held layers by 0.06 eV (3.7%), where the percentages are of those energies' mean size.", "method": "Plane-wave PAW DFT. rev-vdW-DF2 made the structures and vibrations, from starts that learned potentials proposed, and r²SCAN+rVV10, optB88-vdW and RPBE are single points on those structures. optB88-vdW is close kin to rev-vdW-DF2, so their agreement shows little, and RPBE has no dispersion, so it binds large fragments too weakly. A star marks what is adsorbed. Each fragment is alone in its cell on a clean face, where a film that grows is crowded and rough. Energies are electronic, with no zero-point energy unless they say so. The slab is Mo84, with its lowest 42 atoms held, in a cell of 1.20 nm² by 27.5 Å, with a dipole correction. Its k-mesh is 2×2 shifted for structures and 3×3 shifted for energies, which are extrapolated from a Gaussian smearing of 0.2 eV. Each energy had a search for lower electronic states. rev-vdW-DF2's also tested for a magnet, and the other methods have spin only where it found one. Free molecules and solids were relaxed in rev-vdW-DF2 too, in cells and meshes of their own, and each method has one cutoff for them and the slab. Atoms count as bonded within 1.22 times the sum of their covalent radii plus 0.1 Å, and hollows of different stacking aren't told apart. Wavenumbers are with the slab held still, so by the reduced mass the stretch of a bond to one of its atoms is too low, by up to about half where that atom is much the lighter.", "search": "The learned potential PET-MAD relaxed 112 starts, which were made by bringing the free molecule down onto the face, so a form that lies behind a barrier isn't among them. It then tried 96 changes to the lowest. Another learned potential relaxed 144 more starts. DFT relaxed 5 of the proposed structures.", "known_errors": ["Against 9 binding energies of H, O and small molecules on Ru, Rh and Ir, derived from measurements, the mean absolute error was 0.33 eV (29% of the mean size) in rev-vdW-DF2, 0.49 (43%) in r²SCAN+rVV10, 0.33 (29%) in optB88-vdW and 0.29 (25%) in RPBE. In rev-vdW-DF2, all of them were too strong. RPBE's error is mostly that of NH₃ and two alkanes, which it binds too weakly or not at all. In rev-vdW-DF2, 7 differences between them of over 0.2 eV (0.61 on average) were 25% off, and 100% had the right sign. So rev-vdW-DF2 missed our pass mark (0.2 eV and 25%, with differences under 50% off and 85% right in sign). Trends between faces are barely tested. No measured case had a halogen, a precursor or a large ligand, or was on Mo or a compound.", "A random 75 early fragments were searched again, about three times as hard and from another seed. In rev-vdW-DF2 that found a state over 0.1 eV lower (3% of a mean formation energy) in 6 of them, by at most 0.8 eV. The larger ones among them had had about 50 to 65 starts on PET-MAD, where later ones have 112."], "first_starts_that_became_something_else_on_PET-MAD": {"4 Cl* + Si*": 18, "SiCl2* + 2 Cl*": 9, "SiCl* + 3 Cl*": 7, "SiCl3* + Cl*": 3}, "outcome": "No minimum was found in which it stays whole. In rev-vdW-DF2 the lowest of its starts relaxed to 4 Cl* + Si*.", "run_times": ["a search for a fragment's poses with the learned potential PET-MAD (89 atoms): 677 s on 16 vCPUs (AMD EPYC).", "relaxations with a learned potential, and not DFT (89 atoms): 17 s on one shared H100.", "rev-vdW-DF2 relaxation of a slab, 6 runs (84 to 89 atoms): 71 to 1,266 s each on 16 vCPUs (AMD EPYC, Intel Xeon).", "rev-vdW-DF2 single point on a slab, with a search for lower electronic states, 2 runs (84 atoms): 73 to 595 s each on 16 vCPUs (AMD EPYC, Intel Xeon).", "r²SCAN+rVV10 single point on a slab, with a search for lower electronic states (84 atoms): 220 s on 16 vCPUs (AMD EPYC).", "optB88-vdW single point on a slab, with a search for lower electronic states (84 atoms): 70 s on 16 vCPUs (AMD EPYC).", "RPBE single point on a slab, with a search for lower electronic states (84 atoms): 80 s on 16 vCPUs (AMD EPYC)."]}